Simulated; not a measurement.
{"formula": "ZrSnO4", "space_group": "Cmmm", "property": "band gap under pressure", "method": {"name": "r²SCAN, from cells of slightly less and more volume with the shape and atoms relaxed, at 0 K", "program": "dft", "known_error": "In our tests of r²SCAN on nine mostly stiff crystals without moments, the gap's dE/d ln V was on average 1.0 eV from the measured one and its dE/dP 7 meV per GPa, though a soft crystal's error per GPa can be many times that."}, "notes": ["The slopes leave out spin–orbit coupling, which can change them.", "The remaining notes are on the crystal's structure and ground state.", "The gap in r²SCAN is typically 20 to 30% too narrow, by our tests."], "caution": "The crystal's structure or ground state is in some doubt; see the notes after the results.", "structure": {"cell": {"a": 6.799, "b": 6.866, "c": 3.218}, "sites": [["Zr", "2a", 0, 0, 0], ["Sn", "2c", 0.5, 0, 0.5], ["O", "4h", 0.1965, 0, 0.5], ["O", "4i", 0, 0.3076, 0]], "relaxed_in": "r²SCAN", "starting_structure": "a calculated one from the Alexandria database"}, "values": {"gap_slope_with_pressure_meV_per_GPa": 32.1, "gap_slope_with_log_volume_eV": -6.6, "least_direct_gap_slope_with_log_volume_eV": -6.6, "hydrostatic_bulk_modulus_GPa": 206}, "ground_state": {"method": "r²SCAN", "program": "dft", "energy_above_hull_meV_per_atom": 41, "band_gap_eV": 2.84, "band_gap_with_spin_orbit_eV": 2.84, "magnetic_order": "none"}, "notes_on_the_results": {"notes": ["With 2% less and more volume (steps of 0.02 in ln V), and the shape and atoms relaxed, the pressure changes by +4.31 and −3.91 GPa, which is a bulk modulus of 206 GPa. Each 1% of volume changes a by 0.40%, b by 0.40% and c by 0.19%.", "The r²SCAN gap changes by +132 meV when squeezed and by −132 meV when stretched, so dE/d ln V is −6.60 eV and dE/dP is 32.1 meV per GPa.", "The gap stays direct, so the least direct gap has nearly the same slope.", "The remaining notes are on the crystal's structure and ground state.", "Learned potentials relaxed some other structures of this formula and put them higher, and DFT didn't calculate them, so one may still be lower."]}, "run_times": {"this_property": ["r²SCAN relaxation in a fixed cell, 6 runs (6 atoms, 512 k-points): from 10 s (1 step) to 14 s (3 steps) on 4 vCPUs (AMD EPYC), summing to 72 s.", "r²SCAN single point with band energies, 3 runs (6 atoms, 128 k-points): from 6 s (bands at 68 k-points) to 6 s (bands at 59 k-points) on 4 vCPUs (AMD EPYC), summing to 18 s.", "Together these used 6.0 vCPU-minutes."]}}